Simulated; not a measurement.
{"formula": "BaCo(SO4)2", "space_group": "P-1", "property": "effective masses", "method": {"name": "r²SCAN+U without spin–orbit coupling or phonons, as the bare bands' conductivity masses, averaged over each edge's carriers at 300 K", "program": "The DFT code and BoltzTraP2 26.3.1"}, "notes": ["A carrier's mass is the harmonic mean over directions.", "The distance to the next band is the least at one k-point, among the states within 0.1 eV of the edge.", "The moments are held in their order, which a real crystal may have lost at 300 K. Another order, even of nearly the same energy, can halve or double a heavy mass.", "Values are capped at 50 mₑ. A heavier mass is only rough, and the interpolation's noise can make it far too light.", "These masses can depend strongly on the U, and with the same U two codes differed by a quarter in one of our tests. Real carriers in such a crystal may hop as small polarons, which are left out.", "The remaining notes are on the crystal's structure and ground state.", "The crystal's structure is within 0.1 Å of space group C2/m.", "In our tests on oxides, the gap in r²SCAN with a U missed measured ones by 0.5 eV on average, and was about as often too wide as too narrow.", "r²SCAN+U can choose the wrong magnetic order, or give one to a crystal that really has none.", "With a U, an order of the d orbitals can distort a crystal far more than it really does."], "caution": "Some of these results are doubtful; see the notes after them.", "structure": {"cell": {"a": 4.86, "b": 4.881, "c": 7.813, "alpha": 85.57, "beta": 85.09, "gamma": 65.11}, "sites": [["Ba", "1a", 0, 0, 0], ["Co", "1b", 0, 0, 0.5], ["S", "2i", 0.3742, 0.3754, 0.2905], ["O", "2i", 0.2396, 0.7107, 0.301], ["O", "2i", 0.2464, 0.2435, 0.4308], ["O", "2i", 0.2909, 0.7442, 0.6984], ["O", "2i", 0.3183, 0.3111, 0.1167]], "relaxed_in": "r²SCAN+U (U = 2.3 eV on Co)", "starting_structure": "a calculated one, made by putting other elements into a structure from the Materials Project or the Crystallography Open Database and relaxing it with the learned potential PET-OMat"}, "values": {"electron_mass_mₑ": "over 50", "electron_masses_by_direction_mₑ": {"along b": 35, "at 18° from the normal to the bc plane": "over 50", "at 18° from c": "over 50"}, "electron_density_of_states_mass_mₑ": 23, "effective_density_of_conduction_states_at_300_K_per_cm3": 2.8e+21, "distance_to_the_next_conduction_band_of_its_spin_eV": 0.95, "hole_mass_mₑ": 38, "hole_masses_by_direction_mₑ": {"at 4° from b": 19, "at 6° from c": "over 50", "at 4° from the normal to the bc plane": "over 50"}, "hole_density_of_states_mass_mₑ": 19, "effective_density_of_valence_states_at_300_K_per_cm3": 2.1e+21, "distance_to_the_next_valence_band_of_its_spin_eV": 0.12}, "ground_state": {"method": "r²SCAN+U", "program": "dft", "energy_above_hull_meV_per_atom": 19, "magnetic_order": "antiferromagnetic"}, "notes_on_the_results": {"notes": ["Electrons: 35.0 mₑ along b, 1900 at 18° from the normal to the bc plane and 3900 at 18° from c, with a harmonic mean of 100. Their density-of-states mass, with all bands and valleys, is 23.3 mₑ. At the edge's own wavevector, the next band of its spin lies 0.98 eV higher. Among the states within 0.1 eV of the edge, that vertical distance falls to about 0.95 eV.", "Holes: 18.8 mₑ at 4° from b, 70 at 6° from c and 90 at 4° from the normal to the bc plane, with a harmonic mean of 38.1. Their density-of-states mass, with all bands and valleys, is 19.4 mₑ. At the edge's own wavevector, the next band of its spin lies 0.18 eV lower. Among the states within 0.1 eV of the edge, that vertical distance falls to about 0.12 eV.", "The magnetic cell is twice as large as the crystal's primitive cell. That folds the bands, so the next band can be the same one, brought from another wavevector.", "The remaining notes are on the crystal's structure and ground state.", "The crystal's relaxation began in space group C2/m with 12 atoms in the primitive cell, and didn't keep that symmetry."], "on_the_method": {"known_error": "We have no test on magnets or on bands as narrow as its electrons' and holes', whose masses depend strongly on the functional and the U, and whose real carriers often hop as small polarons."}}, "run_times": {"this_property": ["r²SCAN+U single point with band energies, 4 runs (24 atoms, 128 k-points, spin-polarised): from 41 s (bands at 40 k-points) to 79 s (bands at 320 k-points) on 16 vCPUs (AMD EPYC), summing to 4.0 min.", "BoltzTraP2, band interpolation and Boltzmann transport (24 atoms, 8 bands, 101 irreducible k-points): 4 s on 4 vCPUs (Intel Xeon).", "Together these used 65 vCPU-minutes."]}}